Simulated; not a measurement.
{"property": "capture of carriers at a defect's level", "host": "rutile TiO₂", "formula": "TiO2", "space_group": "P4_2/mnm", "defect": "Tc on a site of Ti", "symbol": "Tc_Ti", "level": "(-2/-3)", "series": ["Capture at the levels of Tc_Ti in rutile TiO₂", "Capture at the (-2/-3) level of Tc_Ti in rutile TiO₂, alone and with a neighbouring defect", "Capture at the (-2/-3) level of defects on a site of Ti in rutile TiO₂", "Capture at the (-2/-3) level of Tc on a cation's site, in several hosts"], "method": "Every value is calculated by DFT, and not measured, in our plane-wave PAW DFT code. Each is under its method's name: the screened hybrid HSE06; DD-r²SCAN, which is r²SCAN with a share of 1/ε∞ = 0.143 of unscreened exact exchange; the middle-range hybrid HISS; or plain r²SCAN, whose gap is too narrow. The cell has 144 sites, on r²SCAN's lattice, with one mean-value k-point and smooth cutoffs centred on 510 eV (HSE06 and HISS) and 540 eV (DD-r²SCAN and r²SCAN). Each charge's start came from a search of many sites, shapes and spins in r²SCAN and HSE06. HSE06 relaxed those starts. To find two states that a downhill path joins, one charge's structure is then given the other charge and relaxed. Each method relaxed both states at those spins, and followed each along the line through the minima, with closed shells kept unpolarised. Lower electronic states were searched for at both minima's structures, and not at the other points. The points take a looser SCF tolerance than the default, which moved a test's energy by under 0.2 meV. Where the carrier leaves its orbital on the defect, the difference of the two curves is extended as a straight line. Levels have Kumagai and Oba's correction (Phys. Rev. B 89, 195205), and count from that method's own band edges. The ions beyond the cell are added, as a second vibration that a point charge displaces, to the relaxation energies, Huang–Rhys factors, light, barriers and cross-sections. Cross-sections follow Alkauskas, Yan and Van de Walle (Phys. Rev. B 90, 075202), on each method's anharmonic curves. All take HSE06's electron–phonon coupling with the bands within 26 meV of the edge, uncorrected for the cell's charge, and a point charge's Sommerfeld factor at HSE06's harmonic mean mass. That analysis is by our own code. There is no spin–orbit coupling, dispersion term, vibrational entropy or narrowing of the gap by vibrations.", "lab_check": {"result": "This kind missed most of the marks that were set before it was compared with measurements. Only its levels passed. The figures are HSE06's, mostly for Si, Ge and GaN, and no gate oxide or silicon nitride was checked.", "levels": "Passed in HSE06 and DD-r²SCAN, and missed in the other two. 55 of 57 were found, and missed by 0.13 eV on average (10% of the gap), and by up to 0.67. DD-r²SCAN's missed by 0.13, HISS's by 0.18 and r²SCAN's by 0.28. Differences within a host missed by 0.14 eV, which is 90% of their mean size, though those over 0.2 eV had the right sign in 93% of pairs. The only three in oxides (Ga₂O₃ and ZnO) were all about 0.4 eV too shallow (34 to 71% of their depth). HSE06's gaps of GaN and AlN are 8% too narrow, and the other hybrids' 5 to 16% too wide. Oxides' gaps may be further off.", "relaxation_energies": "Missed. 20 were too large by 0.17 eV on average (53% of the measured mean), as an offset and not a factor, and the other hybrids' were larger still. In GaN about 0.07 eV of that comes from how the measured ones are defined. Changes within a host were good to 28%, and those over 0.1 eV had the right sign in 96% of pairs. Ten phonon energies were 37% too low, largely as they leave out the ions beyond the cell.", "light": "Missed. All 16 energies were too low, by 0.45 eV on average (17%; DD-r²SCAN's missed by 12% and HISS's by 11%) and by up to 1.3 in ZnO, though changes over 0.2 eV within a host all had the right sign. Ten widths in GaN were within 11% on average, but their order was unreliable.", "cross_sections": "Missed badly. 30 of 44 got a value. The 16 that release under three times their relaxation energy were off by a median factor of 10, and by up to 10⁵. The other 14 were off by a median factor of about 6,000, and by up to 10¹⁰ or more, nearly all too low, as were all 7 at attractive centres.", "barriers": "Missed. The cross-sections' own had a value for only 11, which missed by 0.02 eV on average, or as much as their size. Of the 16 classical barriers on the curves, 8 were under 0.1 eV, and the rest were 0.12 to 2.3 eV. So a high barrier or a small cross-section here doesn't show that the real capture is slow."}, "known_error": "A random sample, of 69 levels of 25 defects, was repeated in HSE06 in a cell about twice as large, at one k-point. In gaps over 2 eV the levels moved by 0.3% of the gap on average, the relaxation energies by 1.5% of their mean and the barriers by 5% of theirs. In narrower gaps those were 1.3%, 7% and 27%, the last mostly in a few cases. Cross-sections typically moved under twofold, but at worst by over 10⁵ (in Ge). By the later, fuller set of those repeats, about one in nine distances between the minima, and one in seven Huang–Rhys factors, moved by 10% or more. Searching 26 crossings in all coordinates changed their barriers by about 20% of their mean, and lowered 5 by over 0.1 eV. In a small cell, VASP's HSE06 repeated 172 sums of the two relaxation energies to 0.3% of their mean in the wider gaps, and to 0.5% in the narrower. In one more it ended in another electronic state, and was 55% higher. A barrier that rests on an extended curve is rough. Searching 47 defects again, with three times the random moves, found a state that was over 0.1 eV lower at 5 of their 154 stable charges (3%), all in oxides.", "definitions": "Q is the mass-weighted distance along the straight line from the higher charge's minimum (x = 0) to the lower's (x = 1). A charge's relaxation energy is its energy at the other's structure above its own minimum. Its phonon energy is from the cell's curvature along Q about that minimum, and its Huang–Rhys factor counts the phonons in its relaxation. A barrier on the curves is the least classical energy at which the two states meet, with the carrier at its band's edge. Tunnelling or a crossing off the line can make a real activation energy far lower, and a repulsive centre's field adds to it. Marcus's is (released − λ)²/4λ, for the mean relaxation energy λ, where the two are within twofold. A capture is inverted if it releases more than the final charge's relaxation energy. Light's energies are vertical ones, between the level and that band's edge. They're given where they lie in the gap and both charges keep the carrier on the defect, and don't show that it glows. A width is at half height, for a Gaussian. It takes one vibration along the line for all those in the cell, and so is narrower than they would give wherever soft and stiff ones both take part. A cross-section is for direct capture by many phonons alone, into one final structure, and is the coefficient over √(3kT/m), with the density-of-states mass. It leaves out capture through excited or hydrogen-like states, other vibrations, Auger capture and light, so a real one can be far larger. The carrier is taken to be in its band, though many oxides trap holes by themselves. A host's atom between the sites, with an empty site beside it, has sometimes just swung aside by about 1 Å, with its bonds whole. A small v is a vacancy.", "notes_with_values_in_HSE06_unless_they_name_another_method": ["This host has a very soft polar vibration, so its values depend more than most on the cell and the lattice.", "In this host HSE06 traps a hole with no defect, about 0.23 eV from its band's edge, and an electron about 0.21 eV from its own. So a defect binds one only by as much as its level is deeper than that.", "Some of these results are doubtful; see the notes after them."], "band_gap_eV": {"HSE06": 3.42, "DD-r²SCAN": 3.47, "HISS": 4.16, "r²SCAN": 2.22}, "level_above_valence_band_eV": {"HSE06": 3.06, "DD-r²SCAN": 3.08, "HISS": 3.32}, "distance_between_the_minima_u½Å": {"HSE06": 2.21, "DD-r²SCAN": 1.85, "HISS": 1.3}, "longest_move_of_an_atom_Å": {"HSE06": 0.1, "DD-r²SCAN": 0.09, "HISS": 0.11}, "part_of_each_relaxation_energy_from_ions_beyond_the_cell_eV": 0.26, "states": [{"charge": -2, "net_spin_μB": 3, "structure_in_HSE06": "One Tc lies on a 6-fold site of Ti, with 6 O at 1.97 to 2.06 Å.", "relaxation_energy_eV": {"HSE06": 0.92, "DD-r²SCAN": 0.82, "HISS": 1.11}, "phonon_energy_meV": {"HSE06": 35, "DD-r²SCAN": 38, "HISS": 68}, "Huang_Rhys_factor": {"HSE06": 22.0, "DD-r²SCAN": 17.0, "HISS": 15.0}}, {"charge": -3, "net_spin_μB": 4, "structure_in_HSE06": "One Tc lies on a 6-fold site of Ti, with 6 O at 1.97 to 2.06 Å.", "relaxation_is_a_rough_one_from_an_extended_curve_in": "HSE06, DD-r²SCAN and HISS", "relaxation_energy_eV": {"HSE06": 0.78, "DD-r²SCAN": 0.61, "HISS": 1.06}, "phonon_energy_meV": {"HSE06": 32, "DD-r²SCAN": 33, "HISS": 63}, "Huang_Rhys_factor": {"HSE06": 19.0, "DD-r²SCAN": 14.0, "HISS": 15.0}}], "electron_capture": {"reaction": "Tc_Ti(-2) + e⁻ → Tc_Ti(-3)", "centre": "repulsive", "energy_released_eV": {"HSE06": 0.36, "DD-r²SCAN": 0.39, "HISS": 0.83}, "barrier_rests_on_an_extended_curve_in": "HSE06, DD-r²SCAN and HISS", "barrier_on_the_curves_eV": {"HSE06": 0.06, "DD-r²SCAN": 0.02, "HISS": 0.01}, "Marcus's_barrier_eV": {"HSE06": 0.07, "DD-r²SCAN": 0.04, "HISS": 0.01}, "absorbed_light_that_frees_the_carrier_eV": {"HSE06": 1.28, "DD-r²SCAN": 1.22, "HISS": 1.95}, "direct_multiphonon_cross_section_at_300_K_cm²": {"HSE06": 1.8e-15, "DD-r²SCAN": 5.7e-15, "HISS": 2.5e-15}, "its_range_among_the_hybrids_in_decades": 0.5, "in_HSE06": {"coupling_eV_per_u½Å": 0.044, "coupling_taken_at": "Tc_Ti(-3)", "Sommerfeld_factor_at_300_K": 0.77, "coefficient_at_300_K_cm³_per_s": 2.2e-08, "cross_section_cm²": {"150 K": 1.5e-15, "450 K": 1.9e-15}, "its_activation_energy_near_300_K_eV": 0.01}}, "hole_capture": {"reaction": "Tc_Ti(-3) + h⁺ → Tc_Ti(-2)", "centre": "attractive", "energy_released_eV": {"HSE06": 3.06, "DD-r²SCAN": 3.08, "HISS": 3.32}, "barrier_rests_on_an_extended_curve_in": "HSE06, DD-r²SCAN and HISS", "Marcus's_barrier_eV": {"HSE06": 1.44, "DD-r²SCAN": 1.95, "HISS": 1.15}, "emitted_light_eV": {"HSE06": 2.14, "DD-r²SCAN": 2.26, "HISS": 2.21}, "its_width_at_0_K_eV": {"HSE06": 0.51, "DD-r²SCAN": 0.51, "HISS": 0.66}, "doubts_on_the_cross_section": "In HSE06 the capture releases over three times its relaxation energy, where one vibration gives far too little, and other routes usually take over. The coupling along the line is very weak, as it is where symmetry forbids it, so other vibrations, or a band just past the edge, may carry the capture. An attractive centre often captures much faster through its hydrogen-like states.", "direct_multiphonon_cross_section_at_300_K_cm²": {"HSE06": "under 1e-24", "DD-r²SCAN": "under 1e-24", "HISS": "under 1e-24"}, "in_HSE06": {"coupling_eV_per_u½Å": 0.0011, "coupling_taken_at": "Tc_Ti(-3)", "Sommerfeld_factor_at_300_K": 1.9}}, "agreement_between_methods": {"the_level_lies": {"in the gap's upper half": "HSE06, DD-r²SCAN and HISS"}, "the_lower_barrier_on_the_curves_is": {"the electron's": "HSE06, DD-r²SCAN and HISS"}, "the_electron's_capture_is": {"not inverted": "HSE06, DD-r²SCAN and HISS"}, "the_hole's_capture_is": {"inverted": "HSE06, DD-r²SCAN and HISS"}, "range_of_λ_among_the_hybrids_as_percent_of_its_mean": 42}, "atoms_in_HSE06": {"orbital_that_takes_the_carrier": "By Löwdin's projections at x = 0.5 and one k-point, which can make like atoms differ, it has 55% on Ti5 (mostly d), 9% on Ti3 (mostly d) and 8% on Ti4 (mostly d), and 73% on the half of the atoms that is furthest from the defect.", "bonds_and_near_distances_that_change_most_Å_from_-2_to_-3": ["Ti5–O9 1.899 → 2.031", "Ti2–O9 2.068 → 1.938", "Ti5–O8 1.926 → 2.034", "O7–Ti3 1.912 → 2.016", "O10–Ti3 1.978 → 1.876", "Ti1–O8 1.995 → 1.910"], "columns": "atom | place at x = 0, in Å from the defect's middle | move to x = 1, in Å | moments at x = 0 and 1, in μB | Bader charges likewise", "nearest_atoms": ["Tc1 | 0.00 0.00 0.00 | 0.00 0.00 -0.01 | 1.65 1.65 | 1.90 1.89", "O1 | -1.39 -1.40 0.05 | 0.00 0.00 -0.01 | 0.07 0.07 | -1.20 -1.20", "O2 | 1.42 1.42 -0.03 | 0.00 0.00 -0.01 | 0.06 0.06 | -1.21 -1.21", "O3 | 0.97 -0.96 1.53 | 0.00 0.00 -0.01 | 0.03 0.03 | -1.18 -1.18", "O4 | -0.96 0.97 1.53 | 0.01 0.00 0.00 | 0.03 0.03 | -1.18 -1.18", "O5 | 0.94 -0.96 -1.56 | 0.00 0.00 -0.01 | 0.03 0.03 | -1.19 -1.19", "O6 | -0.96 0.94 -1.56 | 0.00 0.00 -0.01 | 0.03 0.03 | -1.19 -1.19", "O7 | 1.41 -3.22 2.94 | -0.01 -0.01 -0.02 | 0.00 0.00 | -1.23 -1.24", "Ti1 | -0.03 -4.60 8.82 | 0.04 0.02 0.00 | 0.00 0.02 | 2.45 2.44", "Ti2 | -0.06 -4.67 5.87 | 0.04 0.06 0.01 | 0.00 0.02 | 2.45 2.44", "Ti3 | 2.22 -2.30 4.40 | 0.05 -0.01 0.08 | 0.00 0.07 | 2.45 2.42", "O8 | 1.40 -3.21 8.83 | -0.03 -0.03 0.07 | 0.00 0.01 | -1.24 -1.24", "O9 | 1.40 -3.20 5.88 | -0.04 -0.04 -0.08 | 0.00 0.01 | -1.23 -1.24", "O10 | 3.19 -1.42 5.88 | 0.04 0.03 -0.08 | 0.00 0.01 | -1.24 -1.24", "Ti4 | 2.35 -2.37 10.31 | -0.04 0.06 -0.05 | 0.00 0.06 | 2.44 2.42", "Ti5 | 2.22 -2.30 7.34 | 0.07 -0.01 0.01 | 0.00 0.71 | 2.44 2.16"], "about_those_places": "The cell is periodic, and some of these atoms lie nearer to each other, or to the defect's middle, by their images in the next cell than by these places."}, "curves_in_HSE06": {"columns": "x | Q in u½Å | the cell's energy in eV above its own minimum, of Tc_Ti(-2) | of Tc_Ti(-3). Brackets mark a point that the curve leaves out, as one charge's electrons are changing their state there or before it, and a dash one that wasn't obtained.", "points": ["-1.70 | -3.76 | 2.627 | (2.841)", "-1.29 | -2.85 | 1.424 | (1.652)", "-0.88 | -1.94 | 0.621 | (0.868)", "-0.45 | -0.99 | 0.153 | (0.420)", "0.00 | 0.00 | 0.000 | (0.263)", "0.25 | 0.55 | 0.044 | (0.231)", "0.50 | 1.10 | 0.173 | 0.129", "0.75 | 1.66 | 0.380 | 0.035", "1.00 | 2.21 | 0.663 | 0.000", "1.51 | 3.33 | (0.822) | 0.160", "1.97 | 4.36 | – | 0.613", "2.45 | 5.42 | – | 1.414", "2.94 | 6.49 | – | 2.618"]}, "host_crystal": {"primitive_cell_Å": ["0.0000 0.0000 2.9532", "4.5962 0.0000 0.0000", "0.0000 4.5962 0.0000"], "supercell_matrix": [[3, 0, 2], [-3, 2, 0], [-3, 0, 2]], "nearest_image_Å": 12.8, "means_over_directions_in_r²SCAN": {"optical_permittivity": 7.0, "static_permittivity": 562.0, "mean_longitudinal_optical_phonon_meV": 95}, "masses_of_one_band_and_valley_in_HSE06": {"electron": {"density_of_states": 0.89, "harmonic_mean": 0.84}, "hole": {"density_of_states": 2.6, "harmonic_mean": 2.6}}}, "notes_on_the_results": {"notes_with_values_in_HSE06_unless_they_name_another_method": ["At the other charge's structure Tc_Ti(-2) has a lower electronic state than the one whose values are given: by 0.31 eV in HISS (net spin 5 μB).", "In HISS Tc_Ti(-2) changes its electronic state on the way to the valence band, probably as its remaining electron hops to the carrier's atom. Its curve is extended from before that change.", "In r²SCAN a carrier spread over the cell on relaxing, so there are no values."]}, "run_times": ["HSE06 relaxation and search for lower electronic states in our DFT code, 3 runs (144 atoms): 49 to 81 s each on one H100.", "HSE06 in our DFT code: both charges' relaxations, the points of both curves, and the searches for lower electronic states (144 atoms): 308 s on one H100.", "HSE06 relaxation of the perfect supercell, and band edges in the primitive cell, in our DFT code (144 atoms): 18 s on one H200.", "HSE06 electron–phonon couplings with the band edges in our DFT code (144 atoms): 94 s on one H100.", "DD-r²SCAN in our DFT code: both charges' relaxations, the points of both curves, and the searches for lower electronic states (144 atoms): 320 s on one H100.", "DD-r²SCAN relaxation of the perfect supercell, and band edges in the primitive cell, in our DFT code (144 atoms): 30 s on one H200.", "HISS in our DFT code: both charges' relaxations, the points of both curves, and the searches for lower electronic states (144 atoms): 422 s on one H100.", "HISS relaxation of the perfect supercell, and band edges in the primitive cell, in our DFT code (144 atoms): 29 s on one H100.", "r²SCAN in our DFT code: both charges' relaxations, the points of both curves, and the searches for lower electronic states (144 atoms): 1,262 s on 32 vCPUs (AMD EPYC 9755).", "r²SCAN relaxation of the perfect supercell, and band edges in the primitive cell, in our DFT code (144 atoms): 14 s on 32 vCPUs (AMD EPYC)."]}